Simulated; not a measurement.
{"formula": "SrCaSnN", "space_group": "Cmcm", "property": "band gap", "method": {"name": "HSE06, without phonons or spin–orbit coupling, but for the values that name the coupling", "program": "dft", "known_error": "In our tests HSE06 closed several narrow gaps, of up to 0.3 eV, and an optical one of 0.75 eV. A zero can also be false where the real crystal has a lower symmetry."}, "notes": ["The calculation keeps the crystal's symmetry, so it could miss a gap that needs orbitals or charges to order, or atoms to pair."], "structure": {"cell": {"a": 3.7, "b": 21.02, "c": 4.893}, "sites": [["Sr", "4c", 0, 0.1194, 0.25], ["Ca", "4c", 0, 0.2778, 0.25], ["Sn", "4c", 0, 0.4592, 0.25], ["N", "4c", 0, 0.7022, 0.25]], "relaxed_in": "r²SCAN", "starting_structure": "a calculated one, made by putting other elements into a structure from the Materials Project or the Crystallography Open Database and relaxing it with the learned potential PET-OMat"}, "values": {"band_gap_eV": 0.0, "band_gap_with_spin_orbit_eV": 0.0}, "ground_state": {"method": "r²SCAN", "program": "dft", "energy_above_hull_meV_per_atom": 38, "band_gap_eV": 0.0, "band_gap_with_spin_orbit_eV": 0.0, "magnetic_order": "none"}, "notes_on_the_results": {"notes": ["When HSE06 is made self-consistent with spin–orbit coupling, there is still no gap."]}, "run_times": {"this_property": ["HSE06 single point with band energies (8 atoms, 100 k-points, bands at 6 k-points): 23 s on 16 vCPUs (AMD EPYC).", "r²SCAN+SOC single point with band energies (8 atoms, 189 k-points, with a search for the band edges over many further k-points): 12 s on 16 vCPUs (AMD EPYC).", "HSE06+SOC single point with band energies (8 atoms, 100 k-points, bands at 3 k-points): 2.2 min on 16 vCPUs (AMD EPYC).", "Together these used 44 vCPU-minutes."]}}